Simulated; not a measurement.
{"subject": "A step of wet etching: the Si–N bond of Si(NHSiH₃)₂F–NHSiH₃, attacked in water by H₃PO₄, with 3 further water molecules", "context": "The cluster is a free molecule that stands for one site of silicon nitride, with no lattice to hold it. The etchant is met in hot phosphoric acid. Clusters and etchants are crossed systematically, so this needn't be a workable etch, and one step's rate isn't a film's etch rate.", "cluster_smiles": "F[Si:1](N[SiH3])(N[SiH3])[NH:2][SiH3]", "etchant_smiles": "[OH:3]P(O)(O)=O", "numbered_atoms": "1 is the centre, 2 leaves it, and 3 or an atom like it attacks. Protons on N, O, S and halogens are free to move, so the names are of the starting forms.", "total_charge": 0, "method": {"search": "A learned potential (OrbMol-v2), with a correction for the solvent that we fitted to DFT, searched at random for the complexes, intermediates and saddles, with protons passing directly or by way of the other molecules. It kept only paths on which the named etchant breaks the named bond, though a water may bind the centre too, and which leave the cluster's other bonds whole. So an attack by another of the molecules, on another bond or on a capping group may be faster. Most of that search ran on a quicker network that we taught to copy the potential, which then refined the lowest. All structures are closed shells, so no path by way of radicals, or of the solid's own electrons and holes, was searched.", "structures_and_vibrations": "B3LYP-D4 in PySCF, in a C-PCM continuum of water with SMD's radii (but at least 2 Å for metals), then converged the lowest candidates, followed each saddle downhill to both its ends by relaxations in short steps, and gave the vibrations, by differences of its forces. Its basis is def2-SVP on H to F, and def2-TZVP on heavier atoms without the main groups' f functions, with diffuse functions on N, chalcogens and halogens. Every structure, vibration and energy here is from DFT or beyond. ", "energies": "Final energies are single points by PySCF, in the def2-TZVPD basis with density fitting, in SMD's continuum of water at 25 °C, with SMD18's radii for Br and I and at least 2 Å for each metal. Elements past Kr have def2's scalar-relativistic core potentials, and there is no other relativity, no spin–orbit coupling and no counterpoise correction. The second continuum is C-PCM, with 1.2 times the van der Waals radii (1.32 Å for H, and at least 2.4 Å for metals) and no surface tensions. The values in a vacuum are on the same structures. There most ions with two or more negative charges don't bind their last electrons, which only the basis holds in. CCSD(T) is a composite estimate of its basis limit in a vacuum, with ωB97M-V's solvation energy added: Hartree–Fock in quadruple zeta, MP2's correlation extrapolated from triple and quadruple zeta (both by PySCF), and Psi4's DLPNO-CCSD(T) less its local MP2 in triple zeta, with its normal cut-offs, but for a tight one on pairs and looser ones on triples. The bases are jun-cc-pV(n+d)Z for H, B to F and Al to Cl, cc-pwCVnZ for the d block, and aug-cc-pwCVnZ less its highest diffuse shell for the heavier p block, with core potentials from Cu on. The d block's outer cores and the heavier p block's d shells are correlated, and other cores are frozen. On 14 small reactions of ours, the local approximation was 0.014 eV (0.6% of their mean size) from canonical CCSD(T) on average, and at most 0.04 eV (3%), and bound every complex a little too weakly.", "charges_and_bond_orders": "Charges, Wiberg's bond orders (both in intrinsic atomic orbitals) and frontier levels are ωB97M-V's in SMD. Atoms are numbered by their lines in that point's own structure, and angles are in degrees.", "free_energies": "A free energy adds to each method's energy the zero-point and thermal terms of a rigid rotor and harmonic oscillator, with Grimme's free-rotor entropy for soft modes, at 1 mol/L. Each state is the lowest arrangement that was found for it, with no symmetry number or entropy of conformers, so values are for one bond. Changes of conformer and of hydrogen bonds, the moves of protons away from an intermediate's centre or within the reactants' and products' complexes, and a metal's uptake of water are all taken to be fast.", "barriers_and_rates": "The barrier is the largest rise in free energy along the path, from the separate reactants, their complex, or any intermediate that is reached before that rise's top. B3LYP-D4, with estimated thermal terms, judges which minima off the path are so reached. But where such a minimum seemed deep enough to raise the barrier, and its way in lay within about 30 kJ/mol of that top, ωB97M-V at 25 °C settles it for all methods. Every method's barrier is along the path that is lowest by ωB97M-V, which needn't be its own lowest. Rates are Eyring's, with no tunnelling or recrossing. The continuum is that of pure water at 25 °C at every temperature, which is a rough stand-in for a hot or concentrated bath, and its own entropy is counted in the energy. Bringing molecules together costs a gas's entropy here, so a barrier from the separate reactants probably grows too fast with temperature, by roughly 15 kJ/mol in 100 K, and these rates give no reliable activation energy."}, "known_errors": "These calculations missed their check against measurements, in every method. On 31 measured rates of molecules in water, ωB97M-V's barriers are 13 kJ/mol (17%) off on average, which is over a hundredfold in rate. It orders 49 of 53 clearly different pairs of molecules' rates rightly, but its differences are about as far off as the measured ones are large. Against 19 etch rates of Si, Ge and their compounds, each taken as one site's barrier, it's 27 kJ/mol (30%) off, and orders only 16 of 21 clear pairs rightly, so it doesn't predict selectivities. Its 22 activation energies are 30 kJ/mol (51%) too low on average. No molecule tested an oxidation, fluoride's attack on Si, or any bond of Si or Ge but Si–O, and nothing tested HfO₂, ZrO₂, a low-k film or any III–V compound but AlN. For Si–N bonds, ωB97M-V's barriers are 38 kJ/mol (40%) too low on average against six etch rates of silicon nitride, and they wrongly make it faster than silica in dilute HF. In our own tests, three new searches in place of the one, with an earlier and less thorough way of following them up, moved 102 barriers by 4 kJ/mol (6%) on average, 13 of them by over 10, and by at most 26. Converging and vibrating the structures again in a triple-zeta basis on every atom moved 21 smaller cases' barriers by 1.2 kJ/mol (1.4%) on average, and by at most 4. The forces leave out the grid's response. Adding it, on a finer grid, moved 34 structures' free energies by 0.3 kJ/mol on average (0.4% of a typical barrier), and by at most 3.", "separate_reactants": {"about": "The zero of every level is the cluster alone at 1 mol/L, and the etchant together with its waters at 1 mol/L, each in the continuum.", "cluster": {"centre": "Si2", "centre's_charge": 1.86, "centre's_neighbours": [{"atoms": "Si2–N7", "group": "NH(Si), which leaves", "length_ang": 1.703, "bond_order": 0.79, "charge": -1.2, "hydrogen_bonds_accepted": 0}, {"atoms": "Si2–F1", "group": "F", "length_ang": 1.627, "bond_order": 0.61, "charge": -0.59, "hydrogen_bonds_accepted": 0, "angle_from_the_leaving_atom": 109}, {"atoms": "Si2–N3", "group": "NH(Si)", "length_ang": 1.703, "bond_order": 0.79, "charge": -1.2, "hydrogen_bonds_accepted": 0, "angle_from_the_leaving_atom": 111}, {"atoms": "Si2–N5", "group": "NH(Si)", "length_ang": 1.704, "bond_order": 0.79, "charge": -1.2, "hydrogen_bonds_accepted": 0, "angle_from_the_leaving_atom": 110}], "highest_filled_eV": -10.02, "lowest_empty_eV": 0.86}, "etchant_with_its_waters": {"molecules": "H₃PO₄ + 3 H₂O", "highest_filled_eV": -11.023, "imaginary_modes_counted_as_real_per_cm": ["14i"]}}, "mechanism": "associative: the centre takes a new group, and the bond breaks afterwards", "lowest_path_found": [{"point": "the reactants' complex", "molecules": "Si₄H₁₂N₃F + H₃PO₄ + 3 H₂O", "free_energy_at_25_C_kJ_per_mol": {"ωB97M-V": 29.0, "PBE0-D3(BJ)": 22.5, "r²SCAN-D4": 23.9, "LC-ωPBE-D3(BJ)": 27.7, "ωB97M-V in C-PCM": 33.3}, "energy_without_thermal_terms_by_ωB97M-V_kJ_per_mol": -35.6, "centre": "Si2", "centre's_charge": 1.84, "centre's_neighbours": [{"atoms": "Si2–N7", "group": "NH(Si), which leaves", "length_ang": 1.721, "bond_order": 0.76, "charge": -1.18, "hydrogen_bonds_accepted": 1}, {"atoms": "Si2–F1", "group": "F", "length_ang": 1.632, "bond_order": 0.6, "charge": -0.59, "hydrogen_bonds_accepted": 0, "angle_from_the_leaving_atom": 108}, {"atoms": "Si2–N3", "group": "NH(Si)", "length_ang": 1.694, "bond_order": 0.82, "charge": -1.2, "hydrogen_bonds_accepted": 0, "angle_from_the_leaving_atom": 110}, {"atoms": "Si2–N5", "group": "NH(Si)", "length_ang": 1.705, "bond_order": 0.79, "charge": -1.2, "hydrogen_bonds_accepted": 0, "angle_from_the_leaving_atom": 112}]}, {"point": "saddle 1", "what": "Between the two ends of its descents, Si2–O12 forms.", "unstable_mode_per_cm": "32i", "that_mode_mostly_changes": ["Si2–O12"], "free_energy_at_25_C_kJ_per_mol": {"ωB97M-V": 41.8, "PBE0-D3(BJ)": 40.4, "r²SCAN-D4": 36.0, "LC-ωPBE-D3(BJ)": 41.3, "ωB97M-V in C-PCM": 42.8}, "energy_without_thermal_terms_by_ωB97M-V_kJ_per_mol": -22.9, "centre": "Si2", "centre's_charge": 1.84, "centre's_neighbours": [{"atoms": "Si2–N7", "group": "NH(Si), which leaves", "length_ang": 1.728, "bond_order": 0.75, "charge": -1.17, "hydrogen_bonds_accepted": 1}, {"atoms": "Si2–F1", "group": "F", "length_ang": 1.64, "bond_order": 0.59, "charge": -0.59, "hydrogen_bonds_accepted": 0, "angle_from_the_leaving_atom": 102}, {"atoms": "Si2–N3", "group": "NH(Si)", "length_ang": 1.701, "bond_order": 0.8, "charge": -1.2, "hydrogen_bonds_accepted": 0, "angle_from_the_leaving_atom": 116}, {"atoms": "Si2–N5", "group": "NH(Si)", "length_ang": 1.723, "bond_order": 0.77, "charge": -1.18, "hydrogen_bonds_accepted": 1, "angle_from_the_leaving_atom": 113}, {"atoms": "Si2–O12", "group": "O(P)", "length_ang": 2.796, "bond_order": 0.06, "charge": -1.04, "hydrogen_bonds_accepted": 0, "angle_from_the_leaving_atom": 84}], "other_imaginary_modes_counted_as_real_per_cm": ["23i"]}, {"point": "intermediate 1", "what": "an adduct", "molecules": "Si₄H₁₅PN₃O₄F + 3 H₂O", "free_energy_at_25_C_kJ_per_mol": {"ωB97M-V": 32.4, "PBE0-D3(BJ)": 29.6, "r²SCAN-D4": 25.8, "LC-ωPBE-D3(BJ)": 27.7, "ωB97M-V in C-PCM": 37.7}, "energy_without_thermal_terms_by_ωB97M-V_kJ_per_mol": -44.7, "centre": "Si2", "centre's_charge": 1.78, "centre's_neighbours": [{"atoms": "Si2–N7", "group": "NH(Si), which leaves", "length_ang": 1.754, "bond_order": 0.72, "charge": -1.16, "hydrogen_bonds_accepted": 1}, {"atoms": "Si2–F1", "group": "F", "length_ang": 1.715, "bond_order": 0.48, "charge": -0.63, "hydrogen_bonds_accepted": 0, "angle_from_the_leaving_atom": 91}, {"atoms": "Si2–N3", "group": "NH(Si)", "length_ang": 1.728, "bond_order": 0.77, "charge": -1.17, "hydrogen_bonds_accepted": 0, "angle_from_the_leaving_atom": 121}, {"atoms": "Si2–N5", "group": "NH(Si)", "length_ang": 1.757, "bond_order": 0.71, "charge": -1.16, "hydrogen_bonds_accepted": 1, "angle_from_the_leaving_atom": 117}, {"atoms": "Si2–O12", "group": "O(P)", "length_ang": 1.955, "bond_order": 0.35, "charge": -0.96, "hydrogen_bonds_accepted": 0, "angle_from_the_leaving_atom": 91}], "imaginary_modes_counted_as_real_per_cm": ["34i"]}, {"point": "saddle 2", "what": "Between the two ends of its descents, H32 moves from O14 to N5.", "unstable_mode_per_cm": "569i", "that_mode_mostly_changes": ["N5–H32", "O14–H32"], "free_energy_at_25_C_kJ_per_mol": {"ωB97M-V": 41.4, "PBE0-D3(BJ)": 35.1, "r²SCAN-D4": 30.7, "LC-ωPBE-D3(BJ)": 33.8, "ωB97M-V in C-PCM": 47.1}, "energy_without_thermal_terms_by_ωB97M-V_kJ_per_mol": -31.9, "centre": "Si2", "centre's_charge": 1.78, "centre's_neighbours": [{"atoms": "Si2–N7", "group": "NH(Si), which leaves", "length_ang": 1.751, "bond_order": 0.73, "charge": -1.16, "hydrogen_bonds_accepted": 1}, {"atoms": "Si2–F1", "group": "F", "length_ang": 1.725, "bond_order": 0.47, "charge": -0.64, "hydrogen_bonds_accepted": 0, "angle_from_the_leaving_atom": 90}, {"atoms": "Si2–N3", "group": "NH(Si)", "length_ang": 1.725, "bond_order": 0.79, "charge": -1.17, "hydrogen_bonds_accepted": 0, "angle_from_the_leaving_atom": 124}, {"atoms": "Si2–N5", "group": "NH(Si)", "length_ang": 1.801, "bond_order": 0.63, "charge": -1.09, "hydrogen_bonds_accepted": 1, "angle_from_the_leaving_atom": 115}, {"atoms": "Si2–O12", "group": "O(P)", "length_ang": 1.871, "bond_order": 0.41, "charge": -0.97, "hydrogen_bonds_accepted": 0, "angle_from_the_leaving_atom": 92}], "other_changing_bonds": [{"atoms": "N5–H32", "length_ang": 1.406, "bond_order": 0.33}, {"atoms": "O14–H32", "length_ang": 1.14, "bond_order": 0.5}]}, {"point": "intermediate 2", "what": "an adduct", "molecules": "Si₄H₁₅PN₃O₄F + 3 H₂O", "energy_without_thermal_terms_by_ωB97M-V_kJ_per_mol": -80.3, "note": "It's the same molecule as intermediate 3, but for its conformer and any protons away from the centre, with a like group named as the one that leaves. So no saddle need be crossed between them.", "centre": "Si2", "centre's_charge": 1.79, "centre's_neighbours": [{"atoms": "Si2–N7", "group": "NH(Si), which leaves", "length_ang": 1.719, "bond_order": 0.79, "charge": -1.17, "hydrogen_bonds_accepted": 0}, {"atoms": "Si2–F1", "group": "F", "length_ang": 1.713, "bond_order": 0.48, "charge": -0.61, "hydrogen_bonds_accepted": 0, "angle_from_the_leaving_atom": 91}, {"atoms": "Si2–N3", "group": "NH₂(Si)", "length_ang": 1.988, "bond_order": 0.44, "charge": -0.94, "hydrogen_bonds_accepted": 0, "angle_from_the_leaving_atom": 92}, {"atoms": "Si2–N5", "group": "NH(Si)", "length_ang": 1.747, "bond_order": 0.74, "charge": -1.16, "hydrogen_bonds_accepted": 1, "angle_from_the_leaving_atom": 124}, {"atoms": "Si2–O13", "group": "O(P)", "length_ang": 1.704, "bond_order": 0.59, "charge": -0.97, "hydrogen_bonds_accepted": 0, "angle_from_the_leaving_atom": 119}]}, {"point": "intermediate 3", "what": "an adduct", "molecules": "Si₄H₁₅PN₃O₄F + 3 H₂O", "free_energy_at_25_C_kJ_per_mol": {"ωB97M-V": -1.9, "PBE0-D3(BJ)": -2.5, "r²SCAN-D4": -5.7, "LC-ωPBE-D3(BJ)": -7.1, "ωB97M-V in C-PCM": 6.8}, "energy_without_thermal_terms_by_ωB97M-V_kJ_per_mol": -82.9, "note": "It's the same molecule as intermediate 2, but for its conformer and any protons away from the centre, with a like group named as the one that leaves. So no saddle need be crossed between them.", "centre": "Si2", "centre's_charge": 1.79, "centre's_neighbours": [{"atoms": "Si2–N7", "group": "NH₂(Si), which leaves", "length_ang": 1.886, "bond_order": 0.5, "charge": -0.94, "hydrogen_bonds_accepted": 0}, {"atoms": "Si2–F1", "group": "F", "length_ang": 1.723, "bond_order": 0.47, "charge": -0.64, "hydrogen_bonds_accepted": 0, "angle_from_the_leaving_atom": 86}, {"atoms": "Si2–N3", "group": "NH(Si)", "length_ang": 1.721, "bond_order": 0.78, "charge": -1.17, "hydrogen_bonds_accepted": 0, "angle_from_the_leaving_atom": 114}, {"atoms": "Si2–N5", "group": "NH(Si)", "length_ang": 1.718, "bond_order": 0.8, "charge": -1.16, "hydrogen_bonds_accepted": 0, "angle_from_the_leaving_atom": 116}, {"atoms": "Si2–O9", "group": "O(P)", "length_ang": 1.809, "bond_order": 0.47, "charge": -0.98, "hydrogen_bonds_accepted": 0, "angle_from_the_leaving_atom": 89}]}, {"point": "saddle 3", "what": "Between the two ends of its descents, Si2–N7 breaks.", "unstable_mode_per_cm": "40i", "that_mode_mostly_changes": ["Si2–N7"], "free_energy_at_25_C_kJ_per_mol": {"ωB97M-V": 10.0, "PBE0-D3(BJ)": 9.8, "r²SCAN-D4": 3.4, "LC-ωPBE-D3(BJ)": 12.3, "ωB97M-V in C-PCM": 12.4}, "energy_without_thermal_terms_by_ωB97M-V_kJ_per_mol": -49.3, "centre": "Si2", "centre's_charge": 1.9, "centre's_neighbours": [{"atoms": "Si2–N7", "group": "NH₂(Si), which leaves", "length_ang": 3.254, "bond_order": 0.03, "charge": -1.03, "hydrogen_bonds_accepted": 0}, {"atoms": "Si2–F1", "group": "F", "length_ang": 1.62, "bond_order": 0.61, "charge": -0.57, "hydrogen_bonds_accepted": 0, "angle_from_the_leaving_atom": 175}, {"atoms": "Si2–N3", "group": "NH(Si)", "length_ang": 1.713, "bond_order": 0.78, "charge": -1.19, "hydrogen_bonds_accepted": 1, "angle_from_the_leaving_atom": 79}, {"atoms": "Si2–N5", "group": "NH(Si)", "length_ang": 1.685, "bond_order": 0.83, "charge": -1.19, "hydrogen_bonds_accepted": 0, "angle_from_the_leaving_atom": 72}, {"atoms": "Si2–O9", "group": "O(P)", "length_ang": 1.646, "bond_order": 0.68, "charge": -0.96, "hydrogen_bonds_accepted": 0, "angle_from_the_leaving_atom": 74}], "other_imaginary_modes_counted_as_real_per_cm": ["14i"]}, {"point": "the products' complex", "molecules": "Si₃H₉PN₂O₄F⁻ + SiH₆N⁺ + 3 H₂O", "free_energy_at_25_C_kJ_per_mol": {"ωB97M-V": -29.4, "PBE0-D3(BJ)": -35.1, "r²SCAN-D4": -38.2, "LC-ωPBE-D3(BJ)": -31.2, "ωB97M-V in C-PCM": -26.3}, "energy_without_thermal_terms_by_ωB97M-V_kJ_per_mol": -99.1, "centre": "Si2", "centre's_charge": 1.9, "centre's_neighbours": [{"atoms": "Si2–N7", "group": "NH₃(Si), which leaves", "length_ang": 4.424, "bond_order": 0, "charge": -0.8, "hydrogen_bonds_accepted": 0}, {"atoms": "Si2–F1", "group": "F", "length_ang": 1.62, "bond_order": 0.61, "charge": -0.58, "hydrogen_bonds_accepted": 0}, {"atoms": "Si2–N3", "group": "NH(Si)", "length_ang": 1.688, "bond_order": 0.83, "charge": -1.2, "hydrogen_bonds_accepted": 0}, {"atoms": "Si2–N5", "group": "NH(Si)", "length_ang": 1.694, "bond_order": 0.8, "charge": -1.2, "hydrogen_bonds_accepted": 0}, {"atoms": "Si2–O12", "group": "O(P)", "length_ang": 1.645, "bond_order": 0.69, "charge": -0.98, "hydrogen_bonds_accepted": 0}]}], "barrier": {"at_25_C_kJ_per_mol": {"ωB97M-V": 41.8, "PBE0-D3(BJ)": 40.4, "r²SCAN-D4": 36.0, "LC-ωPBE-D3(BJ)": 41.3, "ωB97M-V in C-PCM": 47.1}, "range_over_the_methods_kJ_per_mol": 11.1, "that_range_as_percent_of_ωB97M-V's_barrier": 27, "by_ωB97M-V_it_runs": "from the separate reactants to saddle 1", "its_parts_by_ωB97M-V_kJ_per_mol": {"energy_in_a_vacuum": -106.5, "the_continuum": 83.6, "zero_point_energy": 7.6, "thermal_enthalpy": -1.2, "minus_T_times_entropy": 58.3}, "the_same_rise_by_the_structures'_B3LYP-D4_kJ_per_mol": 44.2}, "rates": [{"celsius": 25, "barrier_by_ωB97M-V_kJ_per_mol": 41.8, "log10_of_the_rate_per_second_with_1_mol_per_L_of_etchant": {"ωB97M-V": 5.5, "PBE0-D3(BJ)": 5.7, "r²SCAN-D4": 6.5, "LC-ωPBE-D3(BJ)": 5.6, "ωB97M-V in C-PCM": 4.5}, "log10_of_the_dilute_rate_constant_from_the_separate_reactants_by_ωB97M-V_L_per_mol_s": 5.5}, {"celsius": 80, "barrier_by_ωB97M-V_kJ_per_mol": 54.1, "log10_of_the_rate_per_second_with_1_mol_per_L_of_etchant": {"PBE0-D3(BJ)": 5.2, "r²SCAN-D4": 5.9, "LC-ωPBE-D3(BJ)": 5.1, "ωB97M-V in C-PCM": 4.0}}, {"celsius": 160, "barrier_by_ωB97M-V_kJ_per_mol": 72.4, "log10_of_the_rate_per_second_with_1_mol_per_L_of_etchant": {"ωB97M-V": 4.2, "PBE0-D3(BJ)": 4.8, "r²SCAN-D4": 5.3, "LC-ωPBE-D3(BJ)": 4.7, "ωB97M-V in C-PCM": 3.5}}], "another_path": {"mechanism": "associative: the centre takes a new group, and the bond breaks afterwards", "points": ["the reactants' complex", {"point": "saddle 4", "what": "Between the two ends of its descents, Si2–O9 forms.", "unstable_mode_per_cm": "52i", "that_mode_mostly_changes": ["Si2–O9"], "free_energy_at_25_C_kJ_per_mol": {"ωB97M-V": 50.7, "PBE0-D3(BJ)": 47.8, "r²SCAN-D4": 46.4, "LC-ωPBE-D3(BJ)": 48.0, "ωB97M-V in C-PCM": 55.8}, "energy_without_thermal_terms_by_ωB97M-V_kJ_per_mol": -24.8, "centre": "Si2", "centre's_charge": 1.87, "centre's_neighbours": [{"atoms": "Si2–N7", "group": "NH(Si), which leaves", "length_ang": 1.68, "bond_order": 0.84, "charge": -1.2, "hydrogen_bonds_accepted": 0}, {"atoms": "Si2–F1", "group": "F", "length_ang": 1.618, "bond_order": 0.62, "charge": -0.58, "hydrogen_bonds_accepted": 0, "angle_from_the_leaving_atom": 107}, {"atoms": "Si2–N3", "group": "NH(Si)", "length_ang": 1.683, "bond_order": 0.86, "charge": -1.18, "hydrogen_bonds_accepted": 0, "angle_from_the_leaving_atom": 122}, {"atoms": "Si2–N5", "group": "NH₂(Si)", "length_ang": 1.835, "bond_order": 0.54, "charge": -0.95, "hydrogen_bonds_accepted": 0, "angle_from_the_leaving_atom": 108}, {"atoms": "Si2–O9", "group": "O(P)", "length_ang": 2.789, "bond_order": 0.06, "charge": -1.03, "hydrogen_bonds_accepted": 2, "angle_from_the_leaving_atom": 82}]}, "intermediate 2", "intermediate 3", "saddle 3", "the products' complex"], "barrier_at_25_C_kJ_per_mol": {"ωB97M-V": 50.7, "PBE0-D3(BJ)": 47.8, "r²SCAN-D4": 46.4, "LC-ωPBE-D3(BJ)": 48.0, "ωB97M-V in C-PCM": 55.8}}, "ways_into_side_wells": [{"from": "intermediate 2", "to": "an adduct", "point": "saddle 5", "what": "Between the two ends of its descents, H32 moves from O14 to N7.", "unstable_mode_per_cm": "945i", "that_mode_mostly_changes": ["N7–H32", "O14–H32"], "free_energy_at_25_C_kJ_per_mol": {"ωB97M-V": 39.2, "PBE0-D3(BJ)": 29.5, "r²SCAN-D4": 25.4, "LC-ωPBE-D3(BJ)": 28.8, "ωB97M-V in C-PCM": 51.2}, "energy_without_thermal_terms_by_ωB97M-V_kJ_per_mol": -39.5, "centre": "Si2", "centre's_charge": 1.8, "centre's_neighbours": [{"atoms": "Si2–N7", "group": "NH(Si), which leaves", "length_ang": 1.797, "bond_order": 0.65, "charge": -1.06, "hydrogen_bonds_accepted": 1}, {"atoms": "Si2–F1", "group": "F", "length_ang": 1.72, "bond_order": 0.47, "charge": -0.64, "hydrogen_bonds_accepted": 0, "angle_from_the_leaving_atom": 88}, {"atoms": "Si2–N3", "group": "NH₂(Si)", "length_ang": 1.863, "bond_order": 0.54, "charge": -0.95, "hydrogen_bonds_accepted": 0, "angle_from_the_leaving_atom": 113}, {"atoms": "Si2–N5", "group": "NH(Si)", "length_ang": 1.712, "bond_order": 0.82, "charge": -1.16, "hydrogen_bonds_accepted": 0, "angle_from_the_leaving_atom": 128}, {"atoms": "Si2–O12", "group": "O(P)", "length_ang": 1.76, "bond_order": 0.53, "charge": -0.99, "hydrogen_bonds_accepted": 0, "angle_from_the_leaving_atom": 93}], "other_changing_bonds": [{"atoms": "N7–H32", "length_ang": 1.331, "bond_order": 0.39}, {"atoms": "O14–H32", "length_ang": 1.196, "bond_order": 0.44}]}], "net_reaction": {"about": "That bond's reaction with the neutral reagent, between separate molecules in the continuum with no explicit water, each at 1 mol/L but for water, which is pure. Against eight measured equilibria, ωB97M-V's net reactions are 28 kJ/mol (109%) too favourable for the four in which HF replaces a borate's OH, and 6 (47%) off on average for the rest.", "smiles": "F[Si](N[SiH3])(N[SiH3])N[SiH3] + O=P(O)(O)O >> N[SiH3] + O=P(O)(O)O[Si](F)(N[SiH3])N[SiH3]", "free_energy_at_25_C_kJ_per_mol": {"ωB97M-V": -28.6, "PBE0-D3(BJ)": -25.2, "r²SCAN-D4": -29.8, "LC-ωPBE-D3(BJ)": -26.6, "CCSD(T)": -29.2, "ωB97M-V in C-PCM": -28.7}, "energy_without_thermal_terms_by_ωB97M-V_kJ_per_mol": -34.6}, "other_saddles_or_held_points": {"about": "These are the structures' own B3LYP-D4 energies, with no thermal terms, above the reactants' complex. None is on the paths above.", "list": [{"between": ["the products' complex", "an adduct"], "is_a_saddle": false, "energy_kJ_per_mol": 9.3, "changing_bonds_ang": ["Si–N 3.42"]}, {"between": ["intermediate 3", "intermediate 1"], "is_a_saddle": true, "energy_kJ_per_mol": 16.6, "changing_bonds_ang": ["N–H 1.39", "O–H 1.15"]}, {"between": ["the reactants' complex", "intermediate 3"], "is_a_saddle": true, "energy_kJ_per_mol": 18.7, "changing_bonds_ang": ["Si–O 1.98", "O–H 1.17", "O–H 1.26"]}, {"between": ["intermediate 3", "an adduct"], "is_a_saddle": true, "energy_kJ_per_mol": 19.2, "changing_bonds_ang": ["O–H 1.19", "O–H 1.23"]}, {"between": ["intermediate 2", "an adduct"], "is_a_saddle": true, "energy_kJ_per_mol": 19.2, "changing_bonds_ang": ["Si–O 1.94", "O–H 1.16", "O–H 1.62", "O–H 1.28"]}, {"between": ["the reactants' complex", "an adduct"], "is_a_saddle": true, "energy_kJ_per_mol": 19.7, "changing_bonds_ang": ["Si–O 2.47"]}]}, "starts_in_the_search": 9974, "series": ["SiF–NHSiH₃, with F or NHSiH₃ on the centre, in which what changes is the number of NHSiH₃ groups on the centre", "Si(NHSiH₃)₂F–NHSiH₃ with each etchant"], "structures_ang": {"the separate cluster": ["F 2.335 0.497 1.567", "Si 1.005 0.212 0.675", "N 0.763 -1.472 0.594", "Si -0.725 -2.318 0.884", "N 1.253 0.856 -0.883", "Si 0.947 0.055 -2.392", "N -0.323 0.971 1.425", "Si -1.495 1.994 0.653", "H 1.566 -2.056 0.354", "H -1.124 -2.294 2.315", "H -0.524 -3.727 0.468", "H -1.836 -1.725 0.099", "H 1.613 1.810 -0.951", "H 1.922 -1.033 -2.667", "H 1.054 1.072 -3.465", "H -0.410 -0.544 -2.410", "H -0.460 0.817 2.426", "H -0.924 3.302 0.241", "H -2.584 2.236 1.629", "H -2.053 1.347 -0.560"], "the reactants' complex": ["F -1.440 3.027 -0.025", "Si -0.581 1.742 0.498", "N 0.649 1.370 -0.606", "Si 2.215 2.092 -0.773", "N 0.025 2.251 2.009", "Si 1.128 1.448 3.083", "N -1.662 0.412 0.652", "Si -2.735 0.180 2.013", "O -0.155 -2.994 -1.684", "P 0.425 -2.110 -2.854", "O -0.179 -0.662 -2.662", "O 1.962 -1.899 -2.625", "O 0.151 -2.733 -4.166", "O 2.647 -1.399 -0.183", "O -2.712 -0.451 -2.053", "O 0.071 -1.871 0.669", "H 0.445 0.627 -1.284", "H 2.854 1.521 -1.981", "H 3.079 1.837 0.408", "H 2.114 3.568 -0.923", "H -0.360 3.133 2.356", "H 0.497 1.192 4.403", "H 1.500 0.160 2.457", "H 2.349 2.259 3.316", "H -2.071 0.096 -0.240", "H -3.518 1.398 2.345", "H -1.944 -0.200 3.207", "H -3.667 -0.916 1.659", "H -0.101 -2.590 -0.759", "H -1.173 -0.611 -2.496", "H 2.258 -1.682 -1.670", "H 1.779 -1.528 0.269", "H 3.218 -2.107 0.153", "H -3.208 0.207 -2.565", "H -3.223 -1.273 -2.128", "H -0.117 -2.412 1.451", "H -0.521 -1.079 0.728"], "saddle 1": ["F 0.473 1.463 2.860", "Si 0.357 0.688 1.419", "N -0.805 -0.504 1.767", "Si -1.586 -0.879 3.263", "N 1.953 0.135 1.079", "Si 2.491 -1.495 0.736", "N -0.156 1.965 0.375", "Si -0.479 3.609 0.870", "O 0.161 -1.804 -3.274", "P -0.200 -0.633 -2.293", "O 0.576 0.601 -2.875", "O 0.096 -0.906 -0.864", "O -1.723 -0.349 -2.572", "O 2.652 1.305 -1.502", "O -0.728 -4.168 -2.631", "O -2.727 1.129 -0.679", "H -1.048 -1.087 0.966", "H -2.401 0.255 3.772", "H -2.477 -2.039 3.021", "H -0.613 -1.229 4.330", "H 2.656 0.676 1.591", "H 3.713 -1.709 1.557", "H 1.483 -2.507 1.116", "H 2.876 -1.681 -0.681", "H 0.228 1.909 -0.570", "H -1.511 3.599 1.932", "H 0.722 4.315 1.386", "H -0.981 4.341 -0.318", "H -0.197 -2.714 -3.009", "H 1.411 0.880 -2.358", "H -3.196 0.588 -0.025", "H 2.443 0.970 -0.596", "H 2.696 2.270 -1.411", "H -1.696 -4.174 -2.548", "H -0.404 -4.442 -1.757", "H -1.892 1.405 -0.227", "H -2.167 0.217 -1.851"], "intermediate 1": ["F 0.251 1.579 2.668", "Si 0.172 0.627 1.243", "N -1.043 -0.409 1.903", "Si -1.870 -1.778 1.267", "N 1.875 0.199 1.311", "Si 2.534 -1.377 0.968", "N -0.270 2.029 0.287", "Si -0.283 3.650 0.917", "O 0.510 -1.903 -2.429", "P 0.041 -0.541 -1.856", "O 0.961 0.535 -2.496", "O 0.092 -0.511 -0.345", "O -1.403 -0.311 -2.388", "O 2.819 1.480 -1.043", "O -0.736 -4.028 -1.734", "O -2.742 1.360 -0.982", "H -1.303 -0.169 2.859", "H -0.986 -2.932 0.950", "H -2.811 -2.230 2.328", "H -2.669 -1.494 0.050", "H 2.340 0.645 2.105", "H 3.797 -1.493 1.742", "H 1.638 -2.490 1.365", "H 2.860 -1.538 -0.468", "H -0.005 2.012 -0.698", "H -1.345 3.827 1.935", "H 1.009 4.097 1.500", "H -0.585 4.544 -0.232", "H -0.014 -2.741 -2.148", "H 1.747 0.918 -1.935", "H -3.381 0.899 -0.416", "H 2.558 1.144 -0.142", "H 2.739 2.445 -0.991", "H -1.633 -4.061 -2.104", "H -0.866 -3.995 -0.770", "H -2.016 1.657 -0.375", "H -1.983 0.350 -1.847"], "saddle 2": ["F 0.131 0.844 2.528", "Si -0.139 -0.067 1.088", "N -1.302 -1.068 1.876", "Si -2.221 -2.394 1.262", "N 1.596 -0.545 1.012", "Si 2.078 -2.244 0.876", "N -0.531 1.400 0.217", "Si -0.426 2.996 0.900", "O -0.238 -2.604 -2.472", "P -0.500 -1.125 -1.955", "O 0.485 -0.227 -2.631", "O -0.409 -1.130 -0.427", "O -1.990 -0.843 -2.371", "O 2.484 0.505 -1.127", "O 2.636 3.129 -0.974", "O -3.173 0.868 -0.803", "H -1.462 -0.846 2.857", "H -1.403 -3.540 0.791", "H -3.052 -2.880 2.398", "H -3.147 -2.029 0.162", "H 2.103 -0.099 1.782", "H 3.412 -2.360 1.511", "H 1.128 -3.148 1.560", "H 2.182 -2.617 -0.550", "H -0.350 1.390 -0.787", "H -0.756 3.945 -0.196", "H -1.415 3.181 1.988", "H 0.917 3.364 1.419", "H -0.828 -3.283 -2.101", "H 1.763 0.277 -1.798", "H -2.363 1.163 -0.317", "H 2.112 0.075 -0.140", "H 2.540 1.508 -1.057", "H 3.440 3.473 -1.394", "H 2.677 3.448 -0.057", "H -3.485 1.655 -1.276", "H -2.494 -0.171 -1.796"], "intermediate 2": ["F 0.954 -1.234 1.738", "Si 0.854 -0.679 0.120", "N 0.663 0.108 -1.696", "Si 1.367 1.758 -1.938", "N -0.359 -1.886 -0.233", "Si -0.477 -3.390 0.653", "N 2.542 -0.918 -0.103", "Si 3.676 -1.416 1.109", "O 0.852 1.684 3.000", "P -0.155 1.603 1.921", "O -1.472 0.888 2.419", "O -0.535 3.041 1.421", "O 0.285 0.846 0.623", "O -2.693 -0.428 0.494", "O -2.194 3.310 -0.536", "O -2.176 0.918 -1.840", "H 1.013 -0.547 -2.405", "H 1.773 1.842 -3.359", "H 0.321 2.749 -1.642", "H 2.544 1.916 -1.065", "H -0.628 -1.987 -1.212", "H -1.145 -3.195 1.961", "H 0.837 -4.040 0.881", "H -1.313 -4.298 -0.172", "H 2.951 -0.764 -1.022", "H 3.422 -2.782 1.632", "H 3.723 -0.489 2.267", "H 5.014 -1.415 0.461", "H -0.354 0.204 -1.880", "H -2.218 2.478 -1.073", "H -2.547 0.394 -1.093", "H -3.100 3.430 -0.210", "H -2.784 0.790 -2.583", "H -3.459 -0.976 0.724", "H -1.205 3.113 0.653", "H -1.955 -1.055 0.271", "H -2.022 0.426 1.712"], "intermediate 3": ["F 2.397 1.548 -0.437", "Si 0.925 0.910 0.193", "N 0.378 2.470 0.668", "Si -1.098 2.888 1.469", "N 1.796 -0.281 1.073", "Si 3.501 -0.570 1.033", "N 0.496 0.455 -1.586", "Si -0.292 1.777 -2.553", "O -0.683 0.260 0.704", "P -1.493 -1.050 0.544", "O -1.231 -1.681 -0.792", "O -2.996 -0.692 0.805", "O -1.203 -1.996 1.758", "O 0.791 -3.611 1.557", "O 1.097 -3.115 -1.088", "O -4.149 0.930 -0.868", "H 1.042 3.231 0.537", "H -1.294 2.194 2.766", "H -2.308 2.663 0.642", "H -1.015 4.348 1.749", "H 1.264 -0.912 1.667", "H 4.308 0.558 1.567", "H 4.005 -0.879 -0.330", "H 3.749 -1.757 1.894", "H -0.121 -0.383 -1.577", "H -1.562 2.097 -1.883", "H 0.643 2.915 -2.583", "H -0.515 1.226 -3.906", "H -3.422 -0.060 0.137", "H 0.237 -2.629 -1.085", "H -3.626 1.746 -0.922", "H 1.360 0.160 -2.060", "H 1.037 -3.511 0.600", "H 1.570 -3.325 2.059", "H -0.392 -2.618 1.687", "H -4.154 0.577 -1.773", "H 0.958 -3.881 -1.664"], "saddle 3": ["F -1.434 -1.358 0.986", "Si -0.592 0.019 0.846", "N -1.669 1.143 0.132", "Si -3.278 0.773 -0.457", "N -0.031 0.369 2.396", "Si -0.294 -0.472 3.893", "N 1.312 2.652 0.674", "Si 2.984 2.256 0.891", "O 0.653 -0.378 -0.155", "P 0.996 -0.747 -1.651", "O 2.066 -1.772 -1.692", "O 1.432 0.571 -2.361", "O -0.358 -1.151 -2.324", "O -0.351 2.421 -2.194", "O -1.231 -3.459 -1.632", "O 1.193 -4.176 -0.644", "H -0.907 2.028 -1.484", "H -3.188 -0.413 -1.336", "H -4.239 0.493 0.640", "H -3.756 1.948 -1.224", "H 0.557 1.203 2.440", "H 0.399 -1.785 3.928", "H 0.238 0.387 4.977", "H -1.740 -0.721 4.111", "H 0.957 3.454 1.197", "H 3.948 3.297 0.430", "H 3.278 1.010 0.149", "H 3.211 2.048 2.343", "H -1.600 2.072 0.560", "H 1.626 -3.371 -1.015", "H 0.744 1.327 -2.355", "H -0.926 2.480 -2.974", "H 0.978 2.721 -0.288", "H -0.739 -2.074 -2.071", "H -1.475 -4.007 -2.394", "H -0.396 -3.860 -1.271", "H 1.634 -4.925 -1.072"], "the products' complex": ["F 1.708 -2.431 -1.786", "Si 0.665 -1.644 -0.827", "N -0.574 -2.635 -0.252", "Si -0.588 -3.679 1.134", "N 1.640 -1.012 0.406", "Si 3.353 -0.726 0.410", "N 0.875 2.394 0.967", "Si 0.185 4.035 1.347", "O -0.295 1.880 -2.448", "P -0.905 0.747 -1.686", "O -2.262 0.338 -2.398", "O 0.028 -0.549 -1.877", "O -1.114 0.939 -0.200", "O -2.970 -0.405 1.223", "O -3.394 -1.683 -1.132", "O 2.180 2.551 -1.514", "H -3.388 -1.313 -0.210", "H 0.811 -4.038 1.466", "H -1.205 -3.025 2.319", "H -1.368 -4.903 0.829", "H 1.146 -0.713 1.248", "H 4.134 -1.948 0.733", "H 3.783 -0.248 -0.928", "H 3.640 0.309 1.431", "H 1.353 1.951 1.762", "H 1.316 4.887 1.760", "H -0.794 3.831 2.430", "H -0.441 4.489 0.092", "H -1.475 -2.537 -0.731", "H -2.744 -0.433 -1.963", "H 0.111 1.742 0.631", "H -2.522 -0.959 1.880", "H 1.548 2.435 0.160", "H -2.246 0.092 0.761", "H -4.319 -1.889 -1.335", "H 1.324 2.299 -1.946", "H 2.803 1.850 -1.757"], "saddle 4": ["F 1.274 3.437 0.344", "Si 0.844 1.955 -0.141", "N 2.271 1.165 -0.556", "Si 2.579 -0.168 -1.639", "N 0.132 1.323 1.427", "Si -1.503 1.981 1.943", "N -0.410 2.157 -1.241", "Si -1.014 3.605 -1.992", "O 0.053 -0.715 -0.295", "P -1.161 -1.239 -1.043", "O -1.773 -0.299 -2.033", "O -0.774 -2.576 -1.821", "O -2.271 -1.664 0.023", "O -1.390 -2.173 2.469", "O 1.144 -2.404 1.464", "O 0.499 -4.365 -0.332", "H 3.114 1.592 -0.165", "H 3.901 0.119 -2.258", "H 1.559 -0.217 -2.706", "H 2.692 -1.481 -0.966", "H 0.818 1.396 2.194", "H -1.439 3.444 1.777", "H -2.487 1.344 1.054", "H -1.665 1.579 3.353", "H -0.895 1.298 -1.558", "H -2.032 4.289 -1.153", "H -1.643 3.216 -3.276", "H 0.096 4.557 -2.234", "H -0.113 -4.992 0.085", "H 0.027 0.306 1.216", "H -0.312 -3.271 -1.261", "H -1.501 -1.428 3.080", "H -1.933 -1.843 0.954", "H 2.030 -2.165 1.772", "H -0.418 -2.250 2.322", "H 0.881 -1.723 0.788", "H 0.819 -3.787 0.402"], "saddle 5": ["F -1.203 1.274 1.382", "Si 0.151 0.897 0.390", "N 0.197 -0.767 1.228", "Si 1.222 -0.852 2.722", "N 1.063 2.191 1.042", "Si 2.673 2.656 0.597", "N -0.957 0.938 -1.025", "Si -2.183 2.230 -1.110", "O 3.458 -0.632 -1.800", "P 1.998 -0.748 -1.515", "O 1.472 -2.041 -0.926", "O 1.539 0.442 -0.592", "O 1.141 -0.552 -2.880", "O -2.322 -1.187 -1.063", "O -0.761 -3.084 -1.926", "O -2.572 -1.673 1.577", "H -0.768 -1.076 1.459", "H 0.671 0.115 3.688", "H 2.599 -0.520 2.314", "H 1.119 -2.238 3.220", "H 0.595 2.781 1.727", "H 2.810 3.030 -0.832", "H 2.985 3.864 1.409", "H 3.696 1.629 0.911", "H -0.432 0.871 -1.904", "H -3.404 1.791 -0.405", "H -2.476 2.426 -2.549", "H -1.670 3.490 -0.530", "H 0.573 -1.458 0.536", "H -2.763 -2.581 1.859", "H 1.494 0.143 -3.460", "H -1.655 -0.195 -1.041", "H -1.746 -1.949 -1.410", "H 0.110 -2.759 -1.561", "H -0.930 -3.931 -1.486", "H -2.529 -1.409 -0.115", "H -3.194 -1.114 2.070"]}, "run_times": ["search by a learned potential (OrbMol-v2) plus a model of solvation (37 atoms): 1,376 s on 32 vCPUs (AMD EPYC).", "convergence of saddles, with the descents to their ends, by B3LYP-D4 in C-PCM water, in PySCF, 11 runs (37 atoms): 642 to 3,176 s each on 16 vCPUs (AMD EPYC, Intel Xeon).", "relaxation of the lowest candidates by B3LYP-D4 in C-PCM water, in PySCF, 5 runs (37 atoms): 616 to 1,858 s each on 16 vCPUs (AMD EPYC, Intel Xeon).", "vibrations by B3LYP-D4 in C-PCM water, in PySCF, 20 runs (37 atoms): 815 to 1,728 s each on 32 vCPUs (AMD EPYC, Intel Xeon).", "def2-TZVPD single points in PySCF, in four functionals in SMD water, and in ωB97M-V also in C-PCM and a vacuum, 15 runs (37 atoms): 1,194 to 2,495 s each on 8 vCPUs (AMD EPYC, Intel Xeon).", "search by a learned potential (OrbMol-v2) plus a model of solvation, 4 runs (17 to 21 atoms): 217 to 428 s each on 16 vCPUs (AMD EPYC, Intel Xeon).", "relaxation of the lowest candidates by B3LYP-D4 in C-PCM water, in PySCF, 2 runs (20 to 21 atoms): 279 to 386 s each on 8 vCPUs (AMD EPYC).", "vibrations by B3LYP-D4 in C-PCM water, in PySCF, 4 runs (17 to 21 atoms): 212 to 576 s each on 16 vCPUs (AMD EPYC).", "relaxation of the lowest candidates by B3LYP-D4 in C-PCM water, in PySCF, 4 runs (7 to 17 atoms): 19 to 276 s each on 4 vCPUs (AMD EPYC, Intel Xeon).", "def2-TZVPD single points in PySCF, in four functionals in SMD water, and in ωB97M-V also in C-PCM and a vacuum, 6 runs (7 to 21 atoms): 45 to 701 s each on 4 vCPUs (AMD EPYC, Intel Xeon).", "search by a learned potential (OrbMol-v2) plus a model of solvation, 2 runs (7 to 8 atoms): 22 to 161 s each on 4 vCPUs (AMD EPYC).", "vibrations by B3LYP-D4 in C-PCM water, in PySCF, 2 runs (7 to 8 atoms): 32 to 79 s each on 4 vCPUs (AMD EPYC)."]}